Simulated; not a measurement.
{"formula": "SbTe", "space_group": "P-3m1", "property": "electron–phonon coupling and superconductivity", "method": {"name": "An attempt at harmonic phonons and their coupling to the electrons by linear response in PBEsol, with spin–orbit coupling", "program": "dft", "known_error": "In our tests on 11 heavy superconductors it gave 0.4 to 3.4 times the measured transition temperatures, and typically 0.8 times."}, "notes": ["It's in PBEsol since the DFT code's linear response in r²SCAN doesn't take spin–orbit coupling."], "caution": "Some of these results are doubtful; see the notes after them.", "values": {"electron_phonon_coupling_lambda": null, "superconducting_temperature_K": null}, "structure": {"cell": {"a": 4.296, "c": 24.32}, "sites": [["Sb", "2c", 0, 0, 0.1301], ["Sb", "2d", "1/3", "2/3", 0.2919], ["Sb", "2d", "1/3", "2/3", 0.5315], ["Te", "2c", 0, 0, 0.3619], ["Te", "2d", "1/3", "2/3", 0.0607], ["Te", "2d", "1/3", "2/3", 0.7888]], "relaxed_in": "r²SCAN+rVV10", "starting_structure": "a calculated one from the Materials Project"}, "ground_state": {"method": "r²SCAN+rVV10", "program": "dft", "energy_above_hull_meV_per_atom": 2, "magnetic_order": "none"}, "notes_on_the_results": {"notes": ["No value is given. On its mesh of k-points, and without spin–orbit coupling, PBEsol gives it a gap of about 0.1 eV, so the linear response wasn't started. The crystal may be a semiconductor, or a semimetal whose small pockets that mesh misses.", "The run wasn't on the structure given, but on the one to which it relaxes again in PBEsol without dispersion forces or spin–orbit coupling.", "The remaining notes are on the crystal's structure and ground state.", "Learned potentials relaxed some other structures of this formula and put them higher, and DFT didn't calculate them, so one may still be lower.", "The ground state's bands, in r²SCAN+rVV10, touch or overlap only slightly, and that functional can close a real gap."]}, "run_times": {"this_property": ["PBEsol single point (12 atoms, 27 k-points): 6 s on 4 vCPUs (AMD EPYC).", "PBEsol relaxation (12 atoms, 98 k-points, 7 steps): 26 s on 4 vCPUs (AMD EPYC).", "PBEsol relaxation (12 atoms, 144 k-points, 5 steps): 12 s on 16 vCPUs (AMD EPYC).", "Together these used 5.3 vCPU-minutes."]}}